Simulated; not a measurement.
{"formula": "BeZnSi2P4", "space_group": "I-4", "property": "point defect", "of": {"defect": "Ce on Zn's site"}, "method": {"name": "HSE06 supercell at one k-point, with the atoms held where r²SCAN left them after a search in PBEsol, and corrected for its size", "program": "VASP 6.6.1, with our DFT code for the band gap and the permittivities, and pydefect 0.10.1 for the correction", "known_error": "Levels of a 4f shell weren't checked against measurement, but in r²SCAN Eu's lay 1.1 and 2.9 eV nearer the valence band, in two crystals, than an empirical model of spectra puts them."}, "notes": ["Charges from +2 to −4 were calculated, in a supercell of 48 atoms whose images lie 9.8 Å apart. There, at one mean-value k-point, away from Γ, VASP relaxed 30 defect structures with PBEsol, and then, with r²SCAN, the best at each charge that the defect held. A relaxation stops, often at its first step in the second functional, once it is predicted to gain under 4 meV more in the first or 8 meV in the second, and that gain is counted. One that runs out of steps may have up to 50 meV left. The size correction (after Kumagai and Oba) uses a static permittivity of 10.5 to 10.8 by axis.", "VASP then ran HSE06 on four of the defect's structures and on the perfect cell, with the atoms held. Those are the states that were stable in r²SCAN or might become so, with any other spin that lay lowest in PBEsol but that neither of the two could hold, and the hybrid hasn't tested any other charge. The valence-band top is the perfect cell's highest level, moved by r²SCAN's step from its k-point to the true top, and the gap of 2.0 eV is HSE06's by our DFT code.", "Where Ce has a partly filled d or f shell, its levels are less sure, since its structures and spins come from semilocal functionals, and a hybrid too can misplace such a shell. Spin–orbit coupling is left out, though it is strong in the f shell of Ce.", "Each charge's spin was chosen at a k-point that splits degenerate levels, and in PBEsol unless another came close there, so a higher one may be the true one. Only the nearest neighbours are listed, so longer bonds may be left out.", "The remaining notes are on the crystal's structure and ground state.", "The gap in r²SCAN is typically 20 to 30% too narrow, by our tests."], "values": {"host_band_gap_eV": 1.97, "stable_charges": [1, 0], "transition_levels": [{"charges": "+1/0", "above_valence_band_eV": 1.7, "below_conduction_band_eV": 0.27}]}, "structure": {"cell": {"a": 5.242, "c": 10.356}, "sites": [["Be", "2a", 0, 0, 0], ["Zn", "2c", 0, 0.5, 0.25], ["Si", "2b", 0, 0, 0.5], ["Si", "2d", 0, 0.5, 0.75], ["P", "8g", 0.2372, 0.2519, 0.8803]], "relaxed_in": "r²SCAN", "starting_structure": "a calculated one from the Open Quantum Materials Database"}, "ground_state": {"method": "r²SCAN", "program": "our DFT code", "energy_above_hull_meV_per_atom": 10, "magnetic_order": "none"}, "notes_on_the_results": {"notes": ["As the Fermi level rises through the gap, the defect's charge goes from +1 to 0. (+1/0) lies 1.70 eV above the valence-band top and 0.27 eV below the conduction-band bottom. No negative state was found to be stable in the gap (though the crossing (0/−1) lies only 0.14 eV inside the conduction band).", "Counting from the valence-band top, the study from r²SCAN's energies, in the same gap, has (+2/+1) at 0.11 eV; (+1/0) at 1.74 eV.", "At a charge of +1, with one unpaired electron and 98% of the atoms' spin on one Ce, it has 4 P at 2.61 to 3.00 Å, 1 Be at 3.13 Å and 1 Si at 3.18 Å, where Zn had 4 P at 2.34 Å, and lies 0.8 Å off the site. At a charge of 0, with two unpaired electrons and 88% of the atoms' spin on one Ce, it has 4 P at 2.68 to 2.85 Å, where Zn had 4 P at 2.34 Å, and lies 0.7 Å off the site, and one P atom has moved 0.8 Å away from the defect's site."]}, "run_times": {"this_property": ["Our DFT code, r²SCAN single point (8 atoms, 75 k-points): 6 s on 4 vCPUs (AMD EPYC).", "Our DFT code, HSE06 single point with band energies (8 atoms, 75 k-points, bands at 4 k-points): 61 s on 16 vCPUs (AMD EPYC).", "Our DFT code, r²SCAN single point with band energies (8 atoms, 128 k-points, bands at 4 k-points): 9 s on 4 vCPUs (AMD EPYC).", "Our DFT code, r²SCAN DFPT Γ-point phonons, permittivity and Born charges with their ground state (8 atoms, 5×5×5 k-mesh, further k-points of its own for the field's response): 15 s on 16 vCPUs (AMD EPYC).", "pydefect, finite-size charge corrections, 38 runs: 2 to 3 s each on 4 vCPUs, summing to 1.7 min.", "Its runs, timed or not, include those on the perfect crystal, and the semilocal search for the defect's structures."]}}